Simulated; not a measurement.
{"formula": "LiNpF6", "space_group": "Fm-3m", "property": "effective masses", "method": {"name": "r²SCAN without spin–orbit coupling or phonons, as the bare bands' conductivity masses, averaged over each edge's carriers at 300 K", "program": "The DFT code and BoltzTraP2 26.3.1"}, "notes": ["The distance to the next band is the least at one k-point, among the states within 0.1 eV of the edge.", "The masses are averaged over magnetic domains.", "A density-of-states mass is that of one band with both spins which would hold as many carriers.", "The moments are held in their order, which a real crystal may have lost at 300 K. Another order, even of nearly the same energy, can halve or double a heavy mass.", "Values are capped at 50 mₑ. A heavier mass is only rough, and the interpolation's noise can make it far too light.", "In reality an actinide's 5f bands are much changed by spin–orbit coupling and by correlation, which are left out, so the figures for any edge that is made of them are only a rough guide.", "The remaining notes are on the crystal's structure and ground state.", "A partly filled 5f shell has several states in r²SCAN, and a calculation can end in one that is up to 0.1 eV per atom above the lowest, with another gap and another ranking of the magnetic orders.", "The ground state's moments on neptunium are the spins alone, without the orbital moments that spin–orbit coupling brings. The real moments on neptunium, and their order, may be quite different, or they may vanish.", "r²SCAN puts the filled 5f levels of neptunium too high and the empty ones too low, so the real gap may be much wider than r²SCAN's, as it was by 1.5 to 2 eV in our tests of three dioxides.", "With spin–orbit coupling a gap in r²SCAN is usually too narrow, so it needn't be nearer the real one than the gap without.", "r²SCAN can choose the wrong magnetic order, or give one to a crystal that really has none."], "caution": "Some of these results are doubtful; see the notes after them.", "structure": {"cell": {"a": 8.164}, "sites": [["Li", "4a", 0, 0, 0], ["Np", "4b", 0.5, 0.5, 0.5], ["F", "24e", 0.2469, 0, 0]], "relaxed_in": "r²SCAN", "starting_structure": "a calculated one, made by putting other elements into a structure from the Materials Project or the Crystallography Open Database and relaxing it with the learned potential PET-OMat"}, "values": {"electron_mass_mₑ": "over 50", "electron_density_of_states_mass_mₑ": 40, "effective_density_of_conduction_states_at_300_K_per_cm3": 6.4e+21, "conduction_bottom_at": "L", "distance_to_the_next_conduction_band_of_its_spin_eV": 0.0, "distance_to_the_conduction_bottom_of_the_other_spin_eV": 0.48, "hole_mass_mₑ": 39, "hole_density_of_states_mass_mₑ": 11, "effective_density_of_valence_states_at_300_K_per_cm3": 9e+20, "valence_top_at": "L", "distance_to_the_next_valence_band_of_its_spin_eV": 0.49, "distance_to_the_valence_top_of_the_other_spin_eV": 2.72}, "ground_state": {"method": "r²SCAN", "program": "dft", "energy_above_hull_meV_per_atom": 0, "magnetic_order": "ferromagnetic", "kind_of_order_is_decided_in_this_method": false}, "notes_on_the_results": {"notes": ["Electrons, whose edge lies at L: 110 mₑ in all directions. Their density-of-states mass, that of one band with both spins which would hold as many carriers as all their valleys do, is 40.1 mₑ. Two bands of one spin meet at the edge, to within 5 meV. The other spin's edge lies about 0.48 eV higher.", "The gap of these bands, 1.26 eV, is well under HSE06's, 3.44, so their edges may be other states than the real ones, or have other shapes.", "The remaining notes are on the crystal's structure and ground state.", "The magnetic order is undecided, since the lowest states are too close to rank with confidence.", "A distortion to a lower symmetry strains the crystal by up to 1.4% and shifts atoms by up to 0.02 Å, which is averaged out in the structure that is given."], "on_the_method": {"known_error": "We have no test on magnets or on bands as narrow as its electrons' and holes', whose masses depend strongly on the functional, and whose real carriers often hop as small polarons."}}, "run_times": {"this_property": ["r²SCAN single point with band energies, 3 runs (8 atoms, 7×7×7 k-mesh, spin-polarised): from 21 s (bands at 28 k-points) to 22 s (bands at 44 k-points) on 4 vCPUs (Intel Xeon), summing to 64 s.", "r²SCAN single point with band energies, 2 runs (8 atoms, 7×7×7 k-mesh, bands at 320 k-points, spin-polarised): 12 to 22 s each on 16 vCPUs (Intel Xeon).", "BoltzTraP2, band interpolation and Boltzmann transport (8 atoms, 7 bands, 44 irreducible k-points): 5 s on 4 vCPUs (AMD EPYC).", "Together these used 14 vCPU-minutes."]}}